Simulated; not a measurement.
{"formula": "InAl2P3", "space_group": "Cc", "property": "surface energy and band edges", "of": {"face": "(1 1 0)", "terminations": ["In, with P at 0.74 Å beneath it as cut", "P, with Al at 0.71 Å beneath it as cut"]}, "method": {"name": "r²SCAN on a slab", "program": "dft"}, "notes": ["The slab's two sides differ, so its energy and stress are their means, and any pair of numbers is in the order of the terminations.", "The slab is bare and stoichiometric. A learned potential (PET-OMat) chose its cut.", "The remaining notes are on the crystal's structure and ground state.", "The gap in r²SCAN is typically 20 to 30% too narrow, by our tests."], "caution": "Some of these results are doubtful; see the notes after them.", "values": {"mean_surface_energy_J_per_m2": null, "ionisation_energy_eV": null, "electron_affinity_eV": null}, "structure": {"cell": {"a": 6.87, "b": 11.917, "c": 6.865, "beta": 109.34}, "sites": [["In", "4a", 0, 0.0863, 0], ["Al", "4a", 0.0002, 0.4172, 1], ["Al", "4a", 0.0007, 0.2535, 0.5006], ["P", "4a", 0.1067, 0.4179, 0.3672], ["P", "4a", 0.1331, 0.2609, 0.869], ["P", "4a", 0.137, 0.093, 0.3906]], "relaxed_in": "r²SCAN", "starting_structure": "a calculated one from the Alexandria database", "slab": {"atoms": 36, "thickness_A": 17.1, "surface_cell": {"a": 6.87, "b": 6.88, "gamma": 99.5}}}, "ground_state": {"method": "r²SCAN", "program": "dft", "energy_above_hull_meV_per_atom": 3, "magnetic_order": "none"}, "notes_on_the_results": {"notes": ["As cut, the slab has an electric field inside, from a polar cut or from charge that passes between its sides, and it wasn't relaxed. Another termination of this face needn't have one. Such a field tilts a slab's levels, and makes its energy depend on its thickness. So its figures are unreliable, and none is given as a value.", "The cut breaks 6.4 In–P (2.55 Å) and 4.3 Al–P (2.36 to 2.39 Å) bonds per nm², for the two new faces together."], "on_the_method": {"known_error": "None applies, since it gives no value."}}, "run_times": {"this_property": ["The learned potential PET-OMat, first guess at the structure, which DFT may not use (12 atoms): 7 s on 4 vCPUs (Intel Xeon).", "The learned potential PET-OMat, screening and relaxations of candidate slabs, 5 runs (at most 128 atoms): from 31 s (1 face) to 5.4 min (14 faces) on 16 vCPUs (AMD EPYC), summing to 9.3 min.", "r²SCAN relaxation in a fixed cell (24 atoms, 9 k-points, cell with vacuum, 5 steps): 23 s on 4 vCPUs (AMD EPYC 9R45).", "r²SCAN relaxation in a fixed cell, 2 runs (cell with vacuum, 5 steps): 21 s (36 atoms, 9 k-points) and 65 s (108 atoms, 4 k-points) on 16 vCPUs (AMD EPYC).", "r²SCAN relaxation in a fixed cell (72 atoms, 4 k-points, cell with vacuum, 5 steps): 4 s on one H100 GPU.", "r²SCAN single point, 10 runs: from 7 s (12 atoms, 36 k-points) to 90 s (72 atoms, 4 k-points, cell with vacuum) on 4 vCPUs, summing to 3.9 min.", "r²SCAN single point, 17 runs: from 14 s (36 atoms, 9 k-points, cell with vacuum) to 2.2 min (72 atoms, 32 k-points, cell with vacuum) on 16 vCPUs (AMD EPYC), summing to 14 min.", "r²SCAN single point with band energies, 2 runs (cell with vacuum): 38 s (36 atoms, 9 k-points, bands at 20 k-points) and 1.8 min (108 atoms, 4 k-points, bands at 12 k-points) on 16 vCPUs (AMD EPYC).", "r²SCAN single point with band energies, 2 runs (12 atoms, bands at 1 k-point): 8 s (36 k-points) and 8 s (3×3×3 k-mesh) on 4 vCPUs (AMD EPYC).", "HSE06 single point (12 atoms, 36 k-points): 14 s on 16 vCPUs (AMD EPYC).", "HSE06 single point, 2 runs (4 k-points, cell with vacuum): 99 s (24 atoms) and 50 min (72 atoms) on 16 vCPUs (AMD EPYC).", "Together these used 21 vCPU-hours and 4 s of an H100.", "These runs were for 8 cuts of its faces together."]}}